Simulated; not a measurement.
{"formula": "CaAu", "space_group": "Cmcm", "property": "surface energy and work function", "of": {"face": "(1 1 0)", "termination": "Ca, with Au at 1.05 Å beneath it as cut"}, "method": {"name": "r²SCAN on a slab", "program": "dft", "known_error": "In our r²SCAN tests, work functions were 0.2 eV too low on average and up to 0.7 (37 faces of 16 crystals), and five elements' mean surface energies within 21% of measurement; compounds' are untested."}, "notes": ["The surface stress is rough: in our test on one face of a metal, it went from 0.8 to 1.9 N/m with the mesh and the thickness.", "The cut breaks 22.3 Ca–Au (3.11 to 3.15 Å) bonds per nm², for the two new faces together.", "The slab is bare and stoichiometric. A learned potential (PET-OMat) chose its cut and starting positions, from which r²SCAN relaxed it. A reconstruction may have been missed, and no other thickness was tried.", "The values leave out spin–orbit coupling."], "values": {"surface_energy_J_per_m2": 0.81, "work_function_eV": 2.51, "tensile_surface_stress_averaged_over_directions_N_per_m": 0.8, "outer_atoms_move_out_from_slab_middle_A": {"Ca": -0.16}}, "structure": {"cell": {"a": 3.99, "b": 11.037, "c": 4.58}, "sites": [["Ca", "4c", 0, 0.14, 0.25], ["Au", "4c", 0, 0.4197, 0.25]], "relaxed_in": "r²SCAN", "starting_structure": "a calculated one from the Materials Project", "slab": {"atoms": 16, "thickness_A": 15.0, "surface_cell": {"a": 4.58, "b": 5.87, "gamma": 90.0}}}, "ground_state": {"method": "r²SCAN", "program": "dft", "energy_above_hull_meV_per_atom": 0, "magnetic_order": "none"}, "notes_on_the_results": {"notes": ["Another cut of this face gives 0.86 J/m²."]}, "run_times": {"this_property": ["The learned potential PET-OMat, first guess at the structure, which DFT may not use (4 atoms): 10 s on 4 vCPUs (Intel Xeon).", "The learned potential PET-OMat, screening and relaxations of candidate slabs, 3 runs (at most 112 atoms): from 19 s (1 face) to 75 s (13 faces) on 16 vCPUs, summing to 1.9 min.", "r²SCAN relaxation in a fixed cell (12 atoms, 80 k-points, cell with vacuum, 4 steps): 65 s on 4 vCPUs (Intel Xeon Platinum 8488C).", "r²SCAN single point (12 atoms, 168 k-points, cell with vacuum): 11 s on 16 vCPUs (AMD EPYC).", "r²SCAN single point (4 atoms, 2,016 k-points): 56 s on 4 vCPUs (Intel Xeon Platinum 8488C).", "r²SCAN relaxation in a fixed cell, 3 runs (cell with vacuum, 4 steps): from 19 s (12 atoms, 100 k-points) to 24 s (16 atoms, 56 k-points) on 16 vCPUs (AMD EPYC), summing to 65 s.", "r²SCAN single point, 3 runs (cell with vacuum): from 22 s (12 atoms, 196 k-points) to 35 s (16 atoms, 120 k-points) on 16 vCPUs (AMD EPYC), summing to 88 s.", "r²SCAN single point, 2 runs (4 atoms): 29 s (2,940 k-points) and 39 s (2,160 k-points) on 4 vCPUs (AMD EPYC).", "Together these used 88 vCPU-minutes.", "These runs were for 4 cuts of its faces together."]}}